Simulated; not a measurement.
{"formula": "SrHfO3", "space_group": "Cmcm", "property": "point defect", "of": {"defect": "O vacancy", "site": ["O", "8g", 0.2053, 0.746, 0.25]}, "method": {"name": "r²SCAN supercell at one k-point, searched from several starting structures in PBEsol, corrected for its size, and set against HSE06's band edges", "program": "VASP 6.6.1, with our DFT code for the band edges and the permittivity, and pydefect 0.10.1 for the correction", "known_error": "Seven anion vacancies' levels were 0.6 eV from measured ones on average; formation energies were 0.5 eV off for Schottky and Frenkel pairs, nearly all in halides, and a like calculation of neutral oxygen vacancies was 0.8 eV off."}, "notes": ["Charges from +2 to 0 were calculated, in a supercell of 80 atoms whose images lie 11.5 Å apart. There, at one mean-value k-point, away from Γ, VASP relaxed nine defect structures with PBEsol, and then, with r²SCAN, the best at each charge that the defect held. A relaxation stops, often at its first step in the second functional, once it is predicted to gain under 4 meV more in the first or 8 meV in the second, and that gain is counted. One that runs out of steps may have up to 50 meV left. The size correction (after Kumagai and Oba) uses a static permittivity of 35 to 39 by axis. Of three sites it is on the one that is lowest at a charge of +2, by 0.04 and 0.16 eV in PBEsol. Its other charges were started only there, and on another site its levels may differ.", "The band edges are HSE06's, by our DFT code, 5.6 eV apart. Aligned by the mean electrostatic potential, HSE06's valence-band top lies 0.71 eV below r²SCAN's, and its conduction-band bottom 0.36 eV above r²SCAN's, whose gap is 4.54 eV with the supercell's settings. These values leave out spin–orbit coupling, which narrows the ground state's gap by 0.04 eV. Unless it is said below, a deep level stays put while those edges move, so its depth changes by that edge's shift.", "The remaining notes are on the crystal's structure and ground state.", "The gap in r²SCAN is typically 20 to 30% too narrow, by our tests."], "caution": "Some of these results are doubtful; see the notes after them.", "values": {"stable_charges": null, "transition_levels": null, "formation_energy_with_fermi_level_at_valence_band_top_eV": null, "formation_energy_with_fermi_level_in_mid_gap_eV": null}, "structure": {"cell": {"a": 8.13, "b": 8.225, "c": 8.183}, "sites": [["Sr", "4c", 0, 0.0065, 0.25], ["Sr", "4c", 0, 0.51, 0.25], ["Hf", "8d", 0.25, 0.25, 0], ["O", "8e", 0.2143, 0, 0], ["O", "8f", 0, 0.2832, 0.0434], ["O", "8g", 0.2053, 0.746, 0.25]], "relaxed_in": "r²SCAN", "starting_structure": "a calculated one from the Materials Project"}, "ground_state": {"method": "r²SCAN", "program": "our DFT code", "energy_above_hull_meV_per_atom": 0, "magnetic_order": "none"}, "notes_on_the_results": {"notes": ["The defect's levels aren't settled, since the perfect crystal itself gains by the distortion that the defect sets off.", "What follows is what came out all the same, and none of it is settled. Started from the distortion around one of the defect's states, the perfect supercell falls by 0.31 eV in PBEsol, and each state's energy may hold a gain of that kind. As the Fermi level rises through the gap, the defect's charge goes from +2 to +1, then 0. (+2/+1) lies 3.29 eV above the valence-band top and 2.31 eV below the conduction-band bottom. (+1/0) lies 4.53 eV above the valence-band top and 1.08 eV below the conduction-band bottom.", "At a charge of +2, its 2 nearest Hf (at first 2.08 Å away) move about 0.2 Å outwards. At a charge of +1, with one unpaired electron and 47% of the atoms' spin on two Hf, its 2 nearest Hf (at first 2.08 Å away) move about 0.1 Å outwards. At a charge of 0, its 2 nearest Hf (at first 2.08 Å away) move by under 0.05 Å on average.", "Formation energy, not settled: −1.16 eV with the Fermi level in mid-gap (−6.77 eV at the valence-band top and 1.05 eV at the conduction-band bottom), under the conditions of growth that favour the defect most, with a chemical potential, counted from the element at 0 K, of −6.08 eV for O, in equilibrium with elemental Hf and elemental Sr. Under the conditions that favour it least, it costs 4.98 eV more. Where the energy is below zero, the defect would form until it had moved the Fermi level.", "At a charge of +1 the defect can capture a hole from the valence-band top, which frees 3.29 eV. Its luminescence isn't settled, since its levels aren't, so these numbers are only for information. The atoms then move, by 5.9 amu^½ Å in mass-weighted distance, and give 1.03 eV to phonons, so the emission peaks at 2.26 eV. Of that relaxation, 0.32 eV is the correction for the cell's size, mostly for the ions' polarisation beyond it. The motion and its forces are only those within the cell. By the forces that set off that motion, the phonons' mean energy is 51 meV, and so the Huang–Rhys factor is 20. That makes the band 0.54 eV wide at half its height in the cold, and 0.62 eV at 300 K. The two states' parabolas cross 1.2 eV up, which is the classical barrier to capture without light. Any error in HSE06's gap passes into these energies.", "No run was made at a negative charge, since the search stops where PBEsol shows no level of the defect's own for more electrons, so such a state isn't ruled out.", "Another form of this crystal is 5 meV per atom lower, so this one may be unstable to a distortion that this supercell can't hold."]}, "run_times": {"this_property": ["Our DFT code, HSE06 single point with band energies (20 atoms, 32 k-points, bands at 1 k-point): 67 s on 16 vCPUs (Intel Xeon).", "Our DFT code, r²SCAN single point with band energies (20 atoms, 64 k-points, bands at 4 k-points): 10 s on 4 vCPUs (AMD EPYC).", "Our DFT code, r²SCAN DFPT Γ-point phonons, permittivity and Born charges with their ground state (20 atoms, 32 k-points, further k-points of its own for the field's response): 63 s on 16 vCPUs (AMD EPYC).", "pydefect, finite-size charge corrections, 10 runs: 2 to 3 s each on 4 vCPUs (AMD EPYC), summing to 27 s.", "Its runs, timed or not, include those on the perfect crystal, and any on an element, but not those behind its hull of competing phases."]}}